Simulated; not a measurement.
{"formula": "Ho3Pd4Ge4", "space_group": "Immm", "property": "plasma frequency and Fermi velocity", "method": {"name": "r²SCAN", "program": "Our DFT code and BoltzTraP2 26.3.1", "known_error": "In our tests on 28 metals, its plasma frequencies missed the measured ones by 13% in the median and were mostly too high, most of all in the magnets Fe and FeSn, at 1.7 and 2.6 times the measured."}, "notes": ["BoltzTraP2 interpolated the bands from 3306 irreducible k-points. The sums over the Fermi surface are at 300 K, without spin–orbit coupling. The plasma frequency is Drude's, unscreened. All electrons are taken to have one mean free path λ, which isn't calculated. Correlations that make electrons heavier are left out.", "The remaining notes are on the crystal's structure and ground state.", "Ho is calculated as trivalent, with its 4f electrons held in the core, so their moment and levels are left out. Its PAW file is pslibrary's, regenerated with an added f projector that was set by agreement with VASP."], "values": {"plasma_frequency_eV": 3.04, "rms_fermi_velocity_1e5_m_per_s": 3.31, "resistivity_times_mean_free_path_1e-16_ohm_m2": 20.6, "lowest_plasma_frequency_eV": 2.65, "highest_plasma_frequency_eV": 3.55, "resistivity_times_mean_free_path_along_best_axis_1e-16_ohm_m2": 16.7, "resistivity_times_mean_free_path_along_worst_axis_1e-16_ohm_m2": 24.8}, "structure": {"cell": {"a": 4.142, "b": 7.043, "c": 13.866}, "sites": [["Ho", "2a", 0, 0, 0], ["Ho", "4j", 0.5, 0, 0.3736], ["Pd", "8l", 0, 0.2987, 0.3242], ["Ge", "4h", 0, 0.1876, 0.5], ["Ge", "4i", 0, 0, 0.2177]], "relaxed_in": "r²SCAN", "starting_structure": "a measured one from the Crystallography Open Database"}, "ground_state": {"method": "r²SCAN", "program": "our DFT code", "energy_above_hull_meV_per_atom": 0, "magnetic_order_without_4f_moments": "none"}, "notes_on_the_results": {"notes": ["The plasma frequency is 3.55 eV along a, 2.85 along c and 2.65 along b, with a root mean square of 3.04. On their own k-mesh, these sums have 0.59 states per eV and atom at the Fermi level.", "The resistivity times λ is 16.7 × 10⁻¹⁶ Ω m² along a, 21.9 along c and 24.8 along b, with a harmonic mean of 20.6."]}, "run_times": {"this_property": ["Our DFT code, r²SCAN single point with band energies, 11 runs (11 atoms, 240 k-points): from 12 s (bands at 77 k-points) to 41 s (bands at 1,102 k-points) on 16 vCPUs (AMD EPYC), summing to 4.4 min.", "BoltzTraP2, band interpolation and Boltzmann transport, 4 runs (11 atoms, 6 bands): from 4 s (77 irreducible k-points) to 8 s (1,173 irreducible k-points) on 4 vCPUs (AMD EPYC), summing to 22 s.", "BoltzTraP2, band interpolation and Boltzmann transport (11 atoms, 6 bands, 3,306 irreducible k-points): 33 s on 32 vCPUs (Intel Xeon).", "Together these used 90 vCPU-minutes."]}}